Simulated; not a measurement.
{"material": "amorphous Ga₂₉Ge₂₆Te₄₅", "family": "infrared chalcogenide glasses", "design": {"base": "Te", "second": "Ga", "second_percent": 29, "third": "Ge", "third_percent": 26, "fourth": null, "fourth_percent": 0}, "nominal_atomic_percent": {"Ga": 29.0, "Ge": 26.0, "Te": 45.0}, "method": "One cell of this glass, which learned potentials quenched from the melt and DFT then relaxed. One cell's values scatter about the glass's. The melts were cooled under a load, which was chosen to bring six trial glasses near their measured densities. So fast a quench leaves more disorder than a real glass has, and the composition may really crystallise or unmix. VASP then calculated the cells in r²SCAN+rVV10 at one k-point, without spin. A cell counts as relaxed if no force is over 0.15 eV/Å. A learned potential proposes how the ions follow a strain or a field, and directions in which it slides are pinned. That can leave one cell's modulus a fifth too high. The moduli are Voigt's averages, an upper bound. Neighbours are counted within 0.4 Å of the sum of their covalent radii but not across four-membered rings, and their means are over the atoms. The mean bond length averages each kind of bond's median. The formation energy is from the elements' crystals and molecules, whose runs had their own cutoff and k-meshes, with no correction. The electrons' responses are plain r²SCAN's. The spectrum is of independent electrons on a finer mesh, with the empty bands raised by HSE06's shift. Tauc's line is fitted where α is 100,000 to 400,000 per cm. The index is at 1550 nm, from that spectrum alone. The index leaves out the defects' absorption, below the Tauc gap or under 0.25 eV in r²SCAN. A nearly gapless cell's index can be a fifth from the others'.", "check_against_measurements": {"summary": "Against measurements on chalcogenide films and glasses, this method's mean error, and its root-mean-square error in a change, were: density 3% low and 4% (32 cases, and 1 with no value); Young's modulus 14% low and 20% (32 cases); index 7% high and 11% (18 cases); dielectric constant κ 4% high and 24% (8 cases, and 2 with no value); Tauc gap 22% low and 29% (27 cases). Over amorphous materials of all sorts, they were 1% high and 2% for 50 bond lengths, and 1% high and 13% for 53 coordination numbers. Between like materials the Tauc gap did no better than predicting no change. There were too few cases to judge dielectric constant κ. No formation energy or thermal conductivity was compared.", "properties": {"density": {"bar": "met", "least_change_taken_as_resolved": "10%"}, "Young's modulus": {"bar": "missed, with an error in a change of 20%, against a bar of 13% and 44% for predicting no change", "least_change_taken_as_resolved": "22%"}, "refractive index": {"bar": "missed, with an error in a change of 11%, against a bar of 3.5% and 22% for predicting no change", "least_change_taken_as_resolved": "13%"}, "mean bond length": {"bar": "missed, with an error in a change of 2.7% among films, against a bar of 2% and 22% for predicting no change", "least_change_taken_as_resolved": "4%"}, "mean coordination number": {"bar": "missed, with an error in a change of 13% (15% among films), against a bar of 10% and 69% for predicting no change", "least_change_taken_as_resolved": "17%"}}, "failed": {"Tauc gap, between like materials": "an error in a change of 29%, against a bar of 9% and 24% for predicting no change"}}, "atoms_in_the_cell": {"Ga": 28, "Ge": 25, "Te": 44}, "density_g_per_cm3": 5.349, "youngs_modulus_gpa": 34.937, "mean_coordination": 3.34, "mean_bond_length_angstrom": 2.633, "formation_energy_ev_per_atom": -0.11, "static_dielectric_constant": 18.272, "refractive_index": 3.984, "tauc_gap_ev": 0.74, "bulk_modulus_gpa": 26.965, "shear_modulus_gpa": 13.604, "electronic_dielectric_constant": 12.689, "hse06_gap_between_levels_at_gamma_ev": 0.92, "failures": [], "structure_from_the_learned_potential": {"cubic_cell_side_angstrom": 14.298, "positions_angstrom": {"Ga": [[8.875, 11.553, 10.98], [13.511, 6.408, 6.635], [8.011, 9.915, 2.957], [10.383, 1.819, 8.479], [7.551, 14.113, 3.017], [6.117, 14.228, 10.588], [11.926, 9.111, 2.898], [2.611, 13.329, 1.244], [1.567, 7.533, 4.232], [2.614, 10.155, 12.693], [7.429, 5.429, 12.556], [5.821, 8.697, 10.714], [7.033, 1.189, 6.941], [0.113, 3.598, 3.53], [6.728, 5.503, 8.42], [11.95, 13.764, 12.215], [5.182, 7.712, 0.874], [3.522, 3.211, 7.315], [0.424, 11.505, 4.372], [10.217, 12.759, 1.171], [11.884, 6.01, 13.088], [4.594, 2.216, 2.606], [4.668, 12.409, 4.43], [14.237, 7.903, 10.281], [8.746, 13.915, 13.899], [7.425, 9.453, 7.086], [11.236, 5.36, 9.916], [10.592, 2.78, 13.226]], "Ge": [[1.634, 8.727, 2.055], [14.115, 5.867, 4.364], [1.897, 13.247, 10.703], [8.641, 1.048, 10.132], [1.148, 6.948, 0.467], [0.073, 2.395, 7.324], [2.446, 10.399, 8.227], [11.533, 9.952, 5.195], [13.679, 3.464, 1.219], [3.202, 4.511, 12.893], [1.832, 0.885, 4.641], [2.484, 3.008, 3.502], [13.984, 0.207, 11.029], [6.613, 13.41, 8.268], [2.876, 7.818, 7.961], [12.376, 6.723, 2.915], [0.846, 6.529, 8.457], [13.244, 5.843, 0.767], [10.052, 2.091, 2.846], [11.728, 2.026, 0.946], [9.923, 5.762, 6.26], [0.733, 2.431, 11.521], [3.886, 4.221, 5.114], [2.305, 12.919, 3.701], [9.904, 0.783, 12.145]], "Te": [[6.344, 11.874, 2.324], [3.774, 6.902, 5.512], [12.661, 12.21, 5.802], [12.559, 3.82, 11.661], [8.62, 4.845, 10.19], [8.189, 9.247, 9.649], [6.841, 7.6, 2.834], [7.865, 1.653, 1.183], [1.761, 7.665, 12.31], [12.094, 4.28, 7.692], [0.15, 10.382, 9.674], [9.565, 5.095, 14.129], [1.793, 4.186, 9.135], [6.118, 4.114, 3.713], [5.715, 3.521, 12.824], [13.984, 10.501, 1.942], [9.184, 13.003, 8.767], [10.052, 10.041, 1.263], [6.904, 12.486, 12.547], [10.186, 5.501, 3.593], [5.821, 2.997, 8.513], [1.432, 2.464, 14.141], [11.231, 11.233, 11.985], [4.59, 0.55, 0.576], [7.268, 6.916, 6.298], [9.283, 2.21, 6.157], [5.424, 11.301, 6.856], [11.667, 7.701, 11.069], [10.033, 13.74, 3.647], [12.855, 0.519, 8.621], [8.979, 10.728, 5.359], [5.632, 0.609, 4.705], [4.638, 6.589, 9.706], [3.414, 5.656, 1.116], [1.328, 12.372, 13.293], [3.663, 0.977, 11.0], [0.8, 9.386, 5.882], [4.175, 10.709, 10.642], [11.421, 8.037, 7.039], [6.825, 7.99, 13.062], [12.624, 13.86, 0.566], [2.506, 0.739, 7.224], [13.486, 1.376, 4.703], [3.684, 9.931, 0.885]]}}, "structure_relaxed_by_dft": {"cubic_cell_side_angstrom": 14.281, "positions_angstrom": {"Ga": [[8.909, 11.397, 10.999], [13.509, 6.488, 6.629], [7.962, 9.983, 2.968], [10.162, 1.546, 8.568], [7.532, 14.198, 3.042], [5.973, 13.87, 10.622], [11.933, 9.131, 2.836], [2.344, 13.74, 1.08], [1.627, 7.652, 4.25], [2.625, 10.124, 12.663], [7.513, 5.43, 12.515], [5.831, 8.682, 10.721], [6.959, 1.176, 6.947], [0.144, 3.681, 3.601], [6.734, 5.496, 8.41], [11.908, 13.691, 12.22], [5.182, 7.755, 0.86], [3.535, 3.214, 7.348], [0.405, 11.614, 4.333], [10.186, 12.74, 1.267], [11.914, 5.962, 13.02], [4.506, 2.332, 2.457], [4.65, 12.456, 4.321], [14.266, 7.89, 10.266], [8.726, 13.859, 13.943], [7.428, 9.447, 7.095], [11.303, 5.285, 9.807], [10.635, 2.717, 13.161]], "Ge": [[1.649, 8.775, 2.038], [14.142, 5.987, 4.35], [1.784, 13.148, 10.618], [8.44, 0.846, 10.188], [1.166, 6.955, 0.482], [0.009, 2.373, 7.357], [2.502, 10.429, 8.262], [11.523, 9.989, 5.14], [13.632, 3.413, 1.332], [3.141, 4.346, 12.99], [1.852, 0.923, 4.676], [2.484, 3.067, 3.591], [13.937, 0.221, 11.084], [6.582, 13.305, 8.222], [2.932, 7.848, 7.934], [12.392, 6.751, 2.846], [0.897, 6.56, 8.41], [13.267, 5.795, 0.733], [9.978, 2.143, 2.889], [11.656, 2.014, 0.98], [9.955, 5.788, 6.258], [0.81, 2.357, 11.631], [3.957, 4.271, 5.149], [2.261, 13.024, 3.556], [9.839, 0.712, 12.138]], "Te": [[6.351, 11.95, 2.247], [3.827, 6.961, 5.51], [12.621, 12.244, 5.832], [12.601, 3.776, 11.601], [8.674, 4.814, 10.131], [8.219, 9.128, 9.639], [6.722, 7.699, 2.926], [7.835, 1.689, 1.12], [1.813, 7.58, 12.287], [12.127, 4.327, 7.528], [0.174, 10.391, 9.71], [9.597, 5.057, 14.096], [1.785, 4.202, 9.127], [6.126, 4.109, 3.588], [5.7, 3.577, 12.615], [13.988, 10.557, 1.902], [9.14, 12.834, 8.759], [9.988, 10.034, 1.256], [6.948, 12.29, 12.614], [10.255, 5.429, 3.586], [5.826, 2.984, 8.566], [1.362, 2.155, 0.061], [11.327, 11.149, 11.862], [4.67, 0.53, 0.578], [7.298, 6.927, 6.321], [9.254, 2.211, 6.249], [5.401, 11.258, 6.78], [11.681, 7.63, 10.967], [10.014, 13.765, 3.723], [12.715, 0.541, 8.675], [8.96, 10.748, 5.361], [5.562, 0.666, 4.705], [4.65, 6.572, 9.707], [3.444, 5.684, 1.143], [1.234, 12.307, 13.204], [3.694, 0.872, 10.929], [0.844, 9.526, 5.862], [4.22, 10.738, 10.651], [11.391, 8.096, 7.022], [6.873, 7.979, 13.062], [12.585, 13.835, 0.614], [2.559, 0.727, 7.24], [13.491, 1.398, 4.708], [3.71, 9.964, 0.853]]}}, "run_times": ["melt and quench on a learned NEP in LAMMPS, and an anneal on PET-MAD-S 1.6, 6 runs (97 to 103 atoms): 920 to 1,203 s each on 4 vCPUs (AMD EPYC).", "r²SCAN+rVV10 relaxation in VASP, 6 runs (97 to 103 atoms): 450 to 931 s each on 16 vCPUs (AMD EPYC, Intel Xeon).", "r²SCAN response to a field in VASP, 4 runs (97 to 103 atoms): 1,137 to 2,925 s each on 16 vCPUs (AMD EPYC, Intel Xeon).", "r²SCAN+rVV10 force constants in VASP, 4 runs (97 to 103 atoms): 474 to 1,434 s each on 16 vCPUs (AMD EPYC, Intel Xeon).", "r²SCAN+rVV10 elastic constants in VASP, 6 runs (97 to 103 atoms): 613 to 2,022 s each on 16 vCPUs (AMD EPYC).", "HSE06 levels in VASP, 4 runs (97 to 103 atoms): 127 to 374 s each on 16 vCPUs (AMD EPYC).", "r²SCAN optical spectrum in VASP, 4 runs (97 to 103 atoms): 311 to 694 s each on 16 vCPUs (AMD EPYC, Intel Xeon)."]}